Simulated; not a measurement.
{"formula": "YPtGa3", "space_group": "I4mm", "property": "plasma frequency and Fermi velocity", "method": {"name": "r²SCAN", "program": "The DFT code and BoltzTraP2 26.3.1", "known_error": "In our tests on 28 metals, its plasma frequencies missed the measured ones by 13% in the median and were mostly too high, most of all in the magnets Fe and FeSn, at 1.7 and 2.6 times the measured."}, "notes": ["BoltzTraP2 interpolated the bands from 210 irreducible k-points. The sums over the Fermi surface are at 300 K, without spin–orbit coupling. The plasma frequency is Drude's, unscreened. All electrons are taken to have one mean free path λ, which isn't calculated. Correlations that make electrons heavier are left out."], "values": {"plasma_frequency_eV": 5.2, "rms_fermi_velocity_1e5_m_per_s": 7.22, "resistivity_times_mean_free_path_1e-16_ohm_m2": 13.5, "lowest_plasma_frequency_eV": 5.0, "highest_plasma_frequency_eV": 5.3, "resistivity_times_mean_free_path_along_best_axis_1e-16_ohm_m2": 13.0, "resistivity_times_mean_free_path_along_worst_axis_1e-16_ohm_m2": 14.6}, "structure": {"cell": {"a": 4.196, "c": 10.653}, "sites": [["Y", "2a", 0, 0, 0], ["Pt", "2a", 0, 0, 0.3637], ["Ga", "2a", 0, 0, 0.5903], ["Ga", "4b", 0, 0.5, 0.239]], "relaxed_in": "r²SCAN", "starting_structure": "a calculated one from the Alexandria database"}, "ground_state": {"method": "r²SCAN", "program": "dft", "energy_above_hull_meV_per_atom": 13, "magnetic_order": "none"}, "notes_on_the_results": {"notes": ["The plasma frequency is 5.30 eV in the ab plane and 5.00 along c, with a root mean square of 5.20.", "The resistivity times λ is 13.0 × 10⁻¹⁶ Ω m² in the ab plane and 14.6 along c, with a harmonic mean of 13.5."]}, "run_times": {"this_property": ["r²SCAN single point with band energies, 3 runs (5 atoms, 512 k-points): from 27 s (bands at 89 k-points) to 43 s (bands at 320 k-points) on 4 vCPUs, summing to 1.8 min.", "BoltzTraP2, band interpolation and Boltzmann transport, 2 runs (5 atoms, 3 bands): 11 s (89 irreducible k-points) and 11 s (210 irreducible k-points) on 4 vCPUs (AMD EPYC).", "Together these used 8.7 vCPU-minutes."]}}